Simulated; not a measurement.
{"formula": "Cd2OS", "space_group": "I-42d", "property": "lattice thermal conductivity", "of": {"temperature_K": 300}, "method": {"name": "the phonons' Boltzmann equation with three-phonon, four-phonon and isotope scattering, and wave-like tunnelling between branches, on forces from r²SCAN", "program": "The DFT code, phono3py 4.13 and FourPhonon 1.3, with our own scripts for the force constants", "known_error": "In our test of r²SCAN near 300 K on 44 crystals that are bonded in three dimensions, it lay typically 13% above single crystals' measured values and 50% above polycrystals', and one in ten was off by a factor of 2."}, "notes": ["The crystal is taken as perfectly ordered, and any mixing of its elements on one kind of site, as in a solid solution, would usually lower the conductivity, and greatly if their masses differ widely.", "The conductivity is a mean over directions, for the perfect lattice as it is at 0 K, whether or not that survives to this temperature.", "The force constants were fitted to the forces in 140 randomly displaced supercells, with Born charges found by perturbation theory with r²SCAN.", "The strongest bonds set the cubic forces' share, which says little of a loosely held atom.", "The carriers' medians are weighted by the heat that each mode carries, and that of the free path needn't be the product of the other two. These medians follow whichever modes still carry the heat, so more scattering can raise them.", "Branches are counted from the lowest at each wavevector.", "The phonons' mesh has 1,210 wavevectors, and a listed mode's share of the heat is that of all its equivalent wavevectors together. The modes nearest Γ also stand for the longer waves that the mesh misses, so their shares, and those of the lowest frequencies, depend on the mesh. The four-phonon rates are sampled at random, so the lifetime and share of a mode that is scattered mostly that way can be far off.", "Tunnelling between branches is in the conductivity, and is left out of the shares of the heat and of the medians.", "The grains' walls are taken to scatter every phonon. The values by axis within one grain have the bulk crystal's tunnelling.", "Wavevectors q are in the reciprocal axes of the conventional cell.", "The remaining notes are on the crystal's structure and ground state.", "The gap of an oxide of Zn, Cd, In or tetravalent Sn in r²SCAN is often half the real one."], "structure": {"cell": {"a": 5.477, "c": 10.806}, "sites": [["Cd", "8d", 0.1973, 0.25, 0.125], ["O", "4a", 0, 0, 0], ["S", "4b", 0, 0, 0.5]], "relaxed_in": "r²SCAN", "starting_structure": "a calculated one from the Alexandria database"}, "values": {"conductivity_W_per_m_K": 5.2, "conductivity_by_axis_W_per_m_K": {"a": 5.4, "b": 5.4, "c": 4.9}, "isotopically_pure_conductivity_W_per_m_K": 5.3, "conductivity_in_100_nm_grains_W_per_m_K": 3.4, "conductivity_by_axis_within_one_100_nm_grain_W_per_m_K": {"a": 3.4, "b": 3.4, "c": 3.2}, "frequency_below_which_heat_is_carried_in_100_nm_grains_cm-1": {"50%": 51, "90%": 116}, "percent_of_heat_by_the_lowest_three_branches_in_100_nm_grains": 53, "lattice_thermal_diffusivity_mm2_per_s": 2.9, "isochoric_heat_capacity_MJ_per_m3_K": 1.82, "heat_carriers": {"median_free_path_nm": 39, "median_speed_km_per_s": 1.7, "median_lifetime_ps": 22, "percent_of_heat_capacity_that_carries_half_the_heat": 1.6}, "frequency_below_which_heat_is_carried_cm-1": {"50%": 38, "90%": 102}, "percent_of_heat_by_frequency_cm-1": {"0 to 20": 10, "20 to 40": 43, "40 to 60": 17, "60 to 80": 14, "80 to 100": 5, "100 to 120": 4, "120 to 140": 2, "over 140": 4}, "percent_of_heat_by_branch": {"1": 18, "2": 28, "3": 20, "4": 4, "5": 7, "6": 6, "7 to 24": 18}, "modes_that_carry_the_most_heat": [{"branch": 3, "at": "q = (1/11, 0, 1/5)", "equivalent_wavevectors": 8, "frequency_cm-1": 36, "speed_km_per_s": 4.2, "lifetime_ps": 48, "percent_of_heat": 4.5}, {"branch": 3, "at": "q = (1/11, 0, 0)", "equivalent_wavevectors": 4, "frequency_cm-1": 22, "speed_km_per_s": 4.0, "lifetime_ps": 88, "percent_of_heat": 4.1}, {"branch": 2, "at": "q = (1/11, 0, 0)", "equivalent_wavevectors": 4, "frequency_cm-1": 12, "speed_km_per_s": 2.1, "lifetime_ps": 240, "percent_of_heat": 3.2}, {"branch": 2, "at": "q = (1/11, 0, 1/5)", "equivalent_wavevectors": 8, "frequency_cm-1": 20, "speed_km_per_s": 2.2, "lifetime_ps": 86, "percent_of_heat": 2.3}, {"branch": 3, "at": "q = (1/11, 1/11, 0)", "equivalent_wavevectors": 4, "frequency_cm-1": 32, "speed_km_per_s": 4.0, "lifetime_ps": 53, "percent_of_heat": 2.2}, {"branch": 3, "at": "q = (1/11, 1/11, 1/5)", "equivalent_wavevectors": 8, "frequency_cm-1": 46, "speed_km_per_s": 3.8, "lifetime_ps": 26, "percent_of_heat": 1.8}, {"branch": 3, "at": "q = (0, 0, 1/5)", "equivalent_wavevectors": 2, "frequency_cm-1": 25, "speed_km_per_s": 4.0, "lifetime_ps": 62, "percent_of_heat": 1.7}, {"branch": 1, "at": "q = (1/11, 0, 0)", "equivalent_wavevectors": 4, "frequency_cm-1": 8, "speed_km_per_s": 1.5, "lifetime_ps": 240, "percent_of_heat": 1.6}], "heat_capacity_weighted_anharmonic_linewidth_percent_of_frequency": 1.3, "cubic_forces_at_classical_thermal_displacements_percent_of_harmonic": 25, "four_phonon_percent_of_heat_carrying_phonons_scattering": 20, "tunnelling_percent_of_conductivity": 2}, "ground_state": {"method": "r²SCAN", "program": "dft", "energy_above_hull_meV_per_atom": 72, "magnetic_order": "none"}, "notes_on_the_results": {"notes": ["The conductivity would be 28% higher without four-phonon scattering, and 3% lower in the relaxation-time approximation.", "Our own correction for the longest sound waves, which phono3py's mesh samples poorly, gives 10% of the conductivity.", "Tunnelling isn't calculated again for the mean values without four-phonon scattering, with one isotope of each element and in grains, but is held at 0.13 W/(m K).", "By the fitted force constants, the lowest optical mode at Γ is 55 cm⁻¹, with 91% of its kinetic energy on Cd; and the lowest mode of the waves that double the cell, at q = (1/2, 1/2, 0), is 37 cm⁻¹, with 84% of its kinetic energy on Cd and 14% on S. Under 40 cm⁻¹ the fit can be off by tens of cm⁻¹, and can hide a weak instability.", "A separate calculation of its harmonic spectrum, by frozen waves, found no imaginary mode at its own wavevectors."]}, "run_times": {"this_property": ["Drawing of randomly displaced supercells: 2 s on 4 vCPUs (AMD EPYC).", "r²SCAN single point, 70 runs: from 7 s (40 atoms, 9 k-points) to 23 s (40 atoms, 24 k-points) on 16 vCPUs, summing to 15 min.", "r²SCAN single point, 74 runs: from 14 s (24 atoms, 9 k-points) to 32 s (32 atoms, 12 k-points) on 4 vCPUs (AMD EPYC), summing to 29 min.", "r²SCAN DFPT permittivity and Born charges with their ground state (8 atoms, 245 k-points, further k-points of its own for the field's response): 47 s on 16 vCPUs (AMD EPYC).", "phono3py and FourPhonon, phonon Boltzmann transport with three-phonon scattering and randomly sampled four-phonon processes, after a fit of force constants to given forces (8 atoms, 1,210 three-phonon q-points): 2.7 min on 16 vCPUs (Intel Xeon).", "Together these used 6.7 vCPU-hours."]}}